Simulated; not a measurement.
{"formula": "Sr4SnTe5", "space_group": "I4/mmm", "property": "large polarons", "method": {"name": "r²SCAN+rVV10, by Fröhlich's model and Feynman's solution of it, from the band masses, the Born charges and the vibrations at Γ, with the response to a field in r²SCAN", "program": "dft", "known_error": "In our tests on six simple semiconductors and halides, the electrons' coupling lay within 20% of the value that follows from measurements in five (listed by Devreese, arXiv:cond-mat/0004497) and was half of it in CuCl (whose measured phonon we took from memory), and holes, edges of d or f bands and compounds of Pb, Bi or Po weren't tested."}, "notes": ["The values leave out spin–orbit coupling.", "The remaining notes are on the crystal's structure and ground state.", "Without spin–orbit coupling, a narrow gap in r²SCAN+rVV10 of a compound of Sb, Te, Hg or Tl can be too wide as well as too narrow.", "With spin–orbit coupling a gap in r²SCAN+rVV10 is usually too narrow, so it needn't be nearer the real one than the gap without."], "caution": "Some of these results are doubtful; see the notes after them.", "structure": {"cell": {"a": 4.669, "c": 33.121}, "sites": [["Sr", "4e", 0, 0, 0.1994], ["Sr", "4e", 0, 0, 0.4011], ["Sn", "2a", 0, 0, 0], ["Te", "2b", 0, 0, 0.5], ["Te", "4e", 0, 0, 0.0978], ["Te", "4e", 0, 0, 0.3002]], "relaxed_in": "r²SCAN+rVV10", "starting_structure": "a calculated one from the Alexandria database"}, "values": {"electron_frohlich_coupling": null, "electron_polaron_binding_meV": null, "electron_polaron_mass_m_e": null, "hole_frohlich_coupling": null, "hole_polaron_binding_meV": null, "hole_polaron_mass_m_e": null, "mean_longitudinal_polar_phonon_meV": null}, "ground_state": {"method": "r²SCAN+rVV10", "program": "dft", "energy_above_hull_meV_per_atom": 20, "magnetic_order": "none"}, "notes_on_the_results": {"notes": ["A vibration at Γ is imaginary, at 68i cm⁻¹, so the crystal would distort. That vibration's kinetic energy is 52% Sn and 47% Te. The model can't be solved with that vibration. ε∞, which doesn't depend on the vibrations, is 9.21."]}, "run_times": {"this_property": ["r²SCAN+rVV10 finite-difference Γ-point phonons with their ground state (10 atoms, 81 k-points): 2.9 min on 16 vCPUs (Intel Xeon).", "r²SCAN DFPT permittivity and Born charges with their ground state (10 atoms, 81 k-points, 169-point k-mesh for the density and further k-points of its own for the field's response): 57 s on 16 vCPUs (AMD EPYC).", "r²SCAN+rVV10 single point with band energies (10 atoms, 25 k-points, bands at 105 k-points): 18 s on 16 vCPUs (Intel Xeon).", "Together these used 66 vCPU-minutes."]}}